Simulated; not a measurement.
{"case": "S in place of Sb at the interface of InAs on GaSb(001)", "method": "The results below are calculated by density functional theory, and not measured. Each follows the name of its functional. The learned potential PET-MAD relaxed 54 starting structures. From its lowest and displacements of the best, r²SCAN in our DFT code (PAW, 500 eV, Gaussian smearing of 0.1 eV) relaxed 12 to 0.02 eV/Å on a shifted 3×3 k-mesh, and gave the listed sites' values on 7×7. The cell keeps the clean superlattice's size. HSE06, also in our DFT code, ran on the whole cell at r²SCAN's structures. Its value is its difference from r²SCAN on 2×2, added to r²SCAN's. Taking that on 2×2 with another shift instead moves the energies and shifts that are given by up to 0.01 eV. Band edges are the bulk crystal's in the same functional, placed in the cell by the potential at its atoms. A site has spin only where a moment is given. Nothing has spin–orbit coupling.", "check_against_measurements": "Eight partition energies, of B, P and As between Si or Ge and SiGe and of Be and Zn at junctions on GaAs and InP, were compared with values worked out from measured concentrations, after scaling to the measured alloy where that differed. r²SCAN had the preferred side right in all eight and missed them by 0.05 eV (root mean square), and HSE06 by 0.07 eV, against 0.12 eV for guessing no preference. Arsenic was tested only against Ge, and the values on Si are means over two ordered alloys, of which that with 25% Ge gave P no preference. No measurement tested the segregation energies to the interface itself, the shifts, the offsets, any interstitial, any other dopant or host, or any other sort of junction.", "numerical_checks": "In 13 cases at such junctions, r²SCAN single points in VASP came within 0.02 eV of our DFT code's for one segregation energy each and any shift, and a finer k-mesh moved those by up to 0.02 eV. A longer search found no lower site for that energy. In eight more, with Li, Na, Cu, Br, Tl, Pb, Sc and Cd, r²SCAN in VASP came within 0.03 eV.", "limits": "This is one ordered interface at 0 K, with one dopant atom in each cell. It has no steps, dislocations, vacancies, clusters or second phases, which can dominate a real sample, and nothing tests whether so much of the dopant would dissolve.", "interface": "Calculated figures here are r²SCAN's, unless another method is named. The cell is a coherent (001) superlattice of 32 Å of GaSb and 29 Å of InAs, in the zinc-blende structure, at r²SCAN's lattice constant of GaSb (a = 6.132 Å). The InAs is stretched by 0.4% in the plane. Both interfaces have In–Sb bonds. In r²SCAN the clean cell has no gap on a k-mesh through Γ, so a small shift of the bands can move charge between the layers. The atoms and the period were relaxed in r²SCAN from the ideal lattice's sites. No intermixed or stepped interface was tried, and there are no dislocations.", "definitions": "The segregation energy is that of the cell with S on the lowest site found at the interface, less that with it on the lowest found in one side's interior, both in place of Sb. It is negative where the dopant prefers the interface, which reaches from about 4.1 Å under the boundary to 3.2 Å over it. The boundary is the height at which GaSb, below, meets InAs. The energies in sites count from that lowest site at the interface. Every cell is neutral and has one dopant, so in an interior too the dopants form a sheet. Its carriers can pass to the other side, 1 to 2 nm away, so that reference isn't a bulk crystal's at a set Fermi level. The shift is the rise that the dopant gives to the bands of InAs against those of GaSb, from the electrostatic potential at each side's deep atoms, followed along its slope to the boundary. Only one of the cell's two interfaces is doped. An offset is the edge of InAs less that of GaSb. It wasn't tried in place of Ga, In or As or as an interstitial, where it may lie lower.", "warnings": ["There is no value at a lower density, so how far the results are from a lone dopant's is untested."], "dopant_density_in_1e14_per_cm2": 1.33, "segregation_energy_eV": {"from the interior of GaSb": {"r2SCAN": -0.32, "HSE06": -0.29}}, "band_offset_shift_eV": {"r2SCAN": null, "HSE06": null}, "lowest_site_at_the_interface": {"relaxed_in": "r2SCAN", "place": "the first atomic layer of GaSb", "sort": "in place of Sb", "height_over_the_boundary_A": -0.9, "neighbours": "2 Ga at 2.52 Å and 2 In at 2.68 Å", "replaces_atom": 81}, "band_offsets_eV": {"r2SCAN": {"clean": {"valence": -0.4, "conduction": -0.77}}, "HSE06": {"clean": {"valence": -0.42, "conduction": -0.87}}}, "sites": [{"relaxed_in": "r2SCAN", "place": "the interior of GaSb", "sort": "in place of Sb", "height_over_the_boundary_A": -16.2, "neighbours": "4 Ga at 2.53 Å", "replaces_atom": 41, "counts_as_the_interface": false, "energy_eV": {"r2SCAN": 0.32, "HSE06": 0.29}}, {"relaxed_in": "r2SCAN", "place": "the seventh atomic layer of GaSb", "sort": "in place of Sb", "height_over_the_boundary_A": -10.1, "neighbours": "4 Ga at 2.53 Å", "replaces_atom": 57, "counts_as_the_interface": false, "energy_eV": {"r2SCAN": 0.31}}, {"relaxed_in": "r2SCAN", "place": "the third atomic layer of GaSb", "sort": "in place of Sb", "height_over_the_boundary_A": -4.0, "neighbours": "4 Ga at 2.52 to 2.55 Å", "replaces_atom": 73, "counts_as_the_interface": true, "energy_eV": {"r2SCAN": 0.29}, "band_offset_shift_eV": {"r2SCAN": null}}, {"relaxed_in": "r2SCAN", "place": "the first atomic layer of GaSb", "sort": "in place of Sb", "height_over_the_boundary_A": -0.9, "neighbours": "2 Ga at 2.52 Å and 2 In at 2.68 Å", "replaces_atom": 81, "counts_as_the_interface": true, "energy_eV": {"r2SCAN": 0.0, "HSE06": 0.0}, "band_offset_shift_eV": {"r2SCAN": null, "HSE06": null}}], "change_in_an_electrons_potential_energy": {"about": "In r²SCAN, with the dopant on that lowest site: the median over the other atoms in slices of 4 Å, against the deep atoms of GaSb.", "height_over_the_boundary_A": [-30, -26, -22, -18, -14, -10, -6, -3, 2, 6, 10, 14, 18, 22, 26, 28], "eV": [0.07, 0.05, 0.04, 0.01, -0.02, -0.05, -0.11, -0.16, -0.19, -0.09, -0.02, 0.03, 0.07, 0.08, 0.08, 0.08]}, "why_null": ["For r²SCAN's shift, HSE06's shift and a shift in sites: the doped cell has a partly filled band or bent bands, so that the shift depends on where it's read."], "structures": {"about": "Cartesian positions in Å, both relaxed in r²SCAN. The doped one has the lowest site at the interface, and began from PET-MAD's relaxed structure. Atoms count from 1.", "cell": [[8.672, 0.0, 0.0], [0.0, 8.672, 0.0], [0.0, 0.0, 61.5355]], "boundary_z": 32.34, "clean": ["Sb -0.001 2.169 0.822", "Sb -0.002 6.504 0.822", "Sb 4.335 2.169 0.822", "Sb 4.335 6.505 0.823", "Ga -0.002 0.000 2.342", "Ga -0.001 4.337 2.342", "Ga 4.335 0.001 2.343", "Ga 4.334 4.337 2.342", "Sb 2.166 0.001 3.878", "Sb 2.167 4.337 3.879", "Sb 6.503 0.001 3.879", "Sb 6.503 4.337 3.878", "Ga 2.166 2.169 5.411", "Ga 2.167 6.505 5.411", "Ga 6.503 2.169 5.411", "Ga 6.502 6.505 5.411", "Sb -0.001 2.169 6.945", "Sb -0.001 6.505 6.944", "Sb 4.335 2.169 6.944", "Sb 4.335 6.505 6.945", "Ga -0.001 0.001 8.478", "Ga -0.001 4.337 8.478", "Ga 4.335 0.001 8.478", "Ga 4.335 4.337 8.478", "Sb 2.167 0.001 10.011", "Sb 2.167 4.337 10.012", "Sb 6.503 0.001 10.012", "Sb 6.503 4.337 10.011", "Ga 2.167 2.169 11.545", "Ga 2.167 6.505 11.545", "Ga 6.503 2.169 11.545", "Ga 6.503 6.505 11.545", "Sb -0.001 2.169 13.078", "Sb -0.001 6.505 13.078", "Sb 4.335 2.169 13.078", "Sb 4.335 6.505 13.078", "Ga -0.001 0.001 14.612", "Ga -0.001 4.337 14.612", "Ga 4.335 0.001 14.612", "Ga 4.335 4.337 14.612", "Sb 2.167 0.001 16.145", "Sb 2.167 4.337 16.145", "Sb 6.503 0.001 16.145", "Sb 6.503 4.336 16.145", "Ga 2.167 2.169 17.678", "Ga 2.167 6.505 17.678", "Ga 6.503 2.168 17.679", "Ga 6.503 6.504 17.678", "Sb 0.000 2.168 19.212", "Sb -0.001 6.504 19.212", "Sb 4.335 2.168 19.212", "Sb 4.335 6.504 19.212", "Ga 0.000 0.000 20.745", "Ga 0.000 4.336 20.745", "Ga 4.336 0.000 20.745", "Ga 4.336 4.336 20.745", "Sb 2.168 0.000 22.279", "Sb 2.168 4.336 22.279", "Sb 6.504 0.000 22.279", "Sb 6.504 4.336 22.279", "Ga 2.168 2.168 23.812", "Ga 2.168 6.504 23.812", "Ga 6.504 2.168 23.812", "Ga 6.504 6.504 23.812", "Sb 0.000 2.168 25.345", "Sb 0.000 6.504 25.345", "Sb 4.336 2.168 25.345", "Sb 4.336 6.504 25.345", "Ga 0.000 0.000 26.879", "Ga 0.000 4.336 26.879", "Ga 4.336 0.000 26.879", "Ga 4.336 4.336 26.879", "Sb 2.168 0.000 28.411", "Sb 2.168 4.336 28.412", "Sb 6.504 0.000 28.412", "Sb 6.504 4.336 28.412", "Ga 2.168 2.168 29.947", "Ga 2.168 6.504 29.948", "Ga 6.504 2.168 29.948", "Ga 6.504 6.504 29.948", "Sb 0.000 2.168 31.468", "Sb 0.000 6.504 31.467", "Sb 4.336 2.168 31.467", "Sb 4.336 6.504 31.468", "In 0.000 0.000 33.227", "In 0.000 4.336 33.226", "In 4.336 0.000 33.226", "In 4.335 4.336 33.227", "As 2.168 0.000 34.748", "As 2.167 4.336 34.749", "As 6.504 0.000 34.748", "As 6.504 4.336 34.748", "In 2.168 2.168 36.273", "In 2.168 6.504 36.273", "In 6.504 2.168 36.272", "In 6.503 6.504 36.273", "As -0.001 2.168 37.792", "As 0.000 6.504 37.792", "As 4.336 2.167 37.792", "As 4.336 6.504 37.792", "In 0.000 0.000 39.313", "In -0.001 4.336 39.313", "In 4.336 0.000 39.313", "In 4.336 4.335 39.313", "As 2.168 0.000 40.833", "As 2.168 4.335 40.833", "As 6.504 0.000 40.833", "As 6.503 4.336 40.833", "In 2.168 2.168 42.353", "In 2.168 6.503 42.353", "In 6.504 2.168 42.353", "In 6.504 6.504 42.353", "As 0.000 2.167 43.873", "As 0.000 6.503 43.873", "As 4.336 2.168 43.873", "As 4.336 6.504 43.873", "In 0.000 -0.001 45.393", "In 0.000 4.335 45.392", "In 4.336 0.000 45.393", "In 4.336 4.336 45.393", "As 2.168 0.000 46.912", "As 2.168 4.336 46.913", "As 6.504 0.000 46.913", "As 6.504 4.335 46.912", "In 2.168 2.168 48.432", "In 2.168 6.504 48.433", "In 6.504 2.168 48.433", "In 6.504 6.503 48.432", "As 0.000 2.167 49.952", "As -0.001 6.504 49.952", "As 4.336 2.168 49.952", "As 4.336 6.504 49.953", "In 0.000 -0.001 51.473", "In 0.000 4.336 51.472", "In 4.336 0.000 51.472", "In 4.335 4.336 51.473", "As 2.168 0.000 52.992", "As 2.167 4.336 52.993", "As 6.503 0.000 52.992", "As 6.504 4.336 52.992", "In 2.167 2.167 54.512", "In 2.168 6.504 54.512", "In 6.504 2.168 54.512", "In 6.503 6.504 54.512", "As -0.001 2.168 56.033", "As -0.001 6.504 56.033", "As 4.335 2.168 56.033", "As 4.335 6.504 56.033", "In -0.001 -0.001 57.552", "In -0.001 4.336 57.552", "In 4.335 0.000 57.552", "In 4.334 4.336 57.552", "As 2.167 0.000 59.077", "As 2.167 4.336 59.078", "As 6.503 0.000 59.077", "As 6.503 4.336 59.076", "In 2.167 2.168 60.599", "In 2.167 6.504 60.599", "In 6.503 2.168 60.599", "In 6.502 6.503 60.598"], "doped": ["Sb -0.005 2.190 0.876", "Sb -0.005 6.526 0.876", "Sb 4.331 2.190 0.876", "Sb 4.331 6.526 0.876", "Ga -0.005 0.022 2.398", "Ga -0.005 4.358 2.398", "Ga 4.331 0.022 2.398", "Ga 4.331 4.358 2.398", "Sb 2.163 0.022 3.936", "Sb 2.163 4.357 3.936", "Sb 6.499 0.022 3.936", "Sb 6.499 4.357 3.936", "Ga 2.163 2.189 5.470", "Ga 2.163 6.525 5.470", "Ga 6.499 2.189 5.470", "Ga 6.499 6.525 5.470", "Sb -0.005 2.189 7.006", "Sb -0.005 6.525 7.005", "Sb 4.331 2.189 7.005", "Sb 4.331 6.525 7.005", "Ga -0.005 0.021 8.540", "Ga -0.005 4.357 8.540", "Ga 4.331 0.021 8.540", "Ga 4.331 4.357 8.540", "Sb 2.164 0.022 10.075", "Sb 2.164 4.358 10.075", "Sb 6.499 0.022 10.075", "Sb 6.499 4.358 10.075", "Ga 2.164 2.190 11.610", "Ga 2.163 6.526 11.610", "Ga 6.499 2.190 11.610", "Ga 6.499 6.526 11.610", "Sb -0.005 2.190 13.144", "Sb -0.005 6.526 13.145", "Sb 4.331 2.190 13.146", "Sb 4.331 6.526 13.145", "Ga -0.005 0.022 14.679", "Ga -0.005 4.358 14.679", "Ga 4.331 0.022 14.680", "Ga 4.331 4.358 14.680", "Sb 2.162 0.023 16.215", "Sb 2.162 4.359 16.215", "Sb 6.499 0.023 16.215", "Sb 6.499 4.359 16.215", "Ga 2.161 2.191 17.750", "Ga 2.161 6.527 17.749", "Ga 6.499 2.191 17.750", "Ga 6.499 6.527 17.749", "Sb -0.006 2.192 19.286", "Sb -0.006 6.528 19.287", "Sb 4.330 2.192 19.283", "Sb 4.330 6.528 19.282", "Ga -0.007 0.024 20.823", "Ga -0.006 4.361 20.823", "Ga 4.329 0.024 20.817", "Ga 4.329 4.360 20.816", "Sb 2.165 0.021 22.355", "Sb 2.165 4.363 22.355", "Sb 6.493 0.020 22.355", "Sb 6.494 4.364 22.355", "Ga 2.165 2.192 23.884", "Ga 2.176 6.528 23.897", "Ga 6.492 2.192 23.882", "Ga 6.483 6.528 23.899", "Sb -0.008 2.193 25.411", "Sb -0.006 6.529 25.411", "Sb 4.329 2.191 25.427", "Sb 4.328 6.527 25.460", "Ga -0.007 0.024 26.941", "Ga -0.006 4.361 26.941", "Ga 4.329 0.050 26.989", "Ga 4.330 4.332 26.989", "Sb 2.136 0.051 28.505", "Sb 2.136 4.334 28.506", "Sb 6.522 0.049 28.504", "Sb 6.523 4.336 28.505", "Ga 2.073 2.193 30.103", "Ga 2.166 6.529 29.985", "Ga 6.584 2.192 30.099", "Ga 6.489 6.528 29.988", "S -0.007 2.194 31.522", "Sb -0.007 6.529 31.496", "Sb 4.329 2.193 31.520", "Sb 4.327 6.529 31.512", "In -0.007 0.105 33.194", "In -0.007 4.282 33.195", "In 4.328 0.030 33.260", "In 4.328 4.357 33.261", "As 2.141 0.055 34.743", "As 2.141 4.332 34.743", "As 6.515 0.055 34.742", "As 6.515 4.333 34.743", "In 2.156 2.194 36.308", "In 2.128 6.530 36.254", "In 6.495 2.194 36.307", "In 6.522 6.530 36.254", "As -0.010 2.194 37.822", "As -0.010 6.530 37.805", "As 4.326 2.193 37.816", "As 4.326 6.530 37.754", "In -0.009 0.021 39.339", "In -0.009 4.367 39.339", "In 4.326 0.006 39.317", "In 4.327 4.382 39.316", "As 2.164 0.022 40.849", "As 2.165 4.366 40.848", "As 6.489 0.022 40.849", "As 6.489 4.366 40.848", "In 2.161 2.195 42.370", "In 2.160 6.530 42.378", "In 6.492 2.194 42.370", "In 6.494 6.530 42.377", "As -0.009 2.194 43.891", "As -0.009 6.530 43.897", "As 4.327 2.194 43.895", "As 4.327 6.530 43.899", "In -0.009 0.028 45.418", "In -0.009 4.359 45.418", "In 4.327 0.027 45.421", "In 4.327 4.360 45.421", "As 2.158 0.026 46.942", "As 2.158 4.361 46.942", "As 6.496 0.026 46.942", "As 6.496 4.361 46.942", "In 2.159 2.193 48.465", "In 2.159 6.529 48.464", "In 6.496 2.193 48.465", "In 6.496 6.529 48.464", "As -0.008 2.193 49.988", "As -0.008 6.529 49.987", "As 4.328 2.193 49.987", "As 4.328 6.529 49.986", "In -0.008 0.024 51.510", "In -0.008 4.361 51.510", "In 4.328 0.024 51.509", "In 4.328 4.361 51.509", "As 2.161 0.024 53.033", "As 2.161 4.360 53.032", "As 6.496 0.024 53.033", "As 6.496 4.360 53.032", "In 2.161 2.192 54.555", "In 2.161 6.528 54.555", "In 6.497 2.192 54.555", "In 6.497 6.528 54.555", "As -0.007 2.191 56.078", "As -0.007 6.527 56.078", "As 4.329 2.191 56.078", "As 4.329 6.527 56.078", "In -0.006 0.023 57.599", "In -0.006 4.359 57.600", "In 4.330 0.023 57.600", "In 4.330 4.359 57.600", "As 2.162 0.023 59.127", "As 2.162 4.359 59.127", "As 6.498 0.023 59.127", "As 6.498 4.359 59.127", "In 2.163 2.191 60.651", "In 2.163 6.527 60.651", "In 6.499 2.191 60.651", "In 6.499 6.527 60.651"]}, "run_times": ["r²SCAN relaxation in our DFT code, 13 runs (160 atoms): 450 to 988 s each on 16 vCPUs (AMD EPYC, Intel Xeon).", "search of the dopant's sites with the learned potential PET-MAD (160 atoms): 156 s on 16 vCPUs (AMD EPYC).", "r²SCAN single point in our DFT code, 4 runs (160 atoms): 283 to 369 s each on 32 vCPUs (AMD EPYC).", "r²SCAN single point in our DFT code, 5 runs (160 atoms): 443 to 720 s each on 60 vCPUs (Intel Xeon).", "HSE06 single point in our DFT code, 6 runs (160 atoms): 199 to 508 s each on 60 vCPUs (Intel Xeon).", "r²SCAN single point in our DFT code, 6 runs (160 atoms): 79 to 136 s each on 16 vCPUs (AMD EPYC).", "r²SCAN band edges of a bulk crystal in our DFT code, 4 runs (2 atoms): 5 to 9 s each on 16 vCPUs (AMD EPYC).", "HSE06 band edges of a bulk crystal in our DFT code, 2 runs (2 atoms): 11 to 12 s each on 16 vCPUs (AMD EPYC)."]}